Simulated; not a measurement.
{"formula": "SrGdCuTe2Se", "space_group": "Cmcm", "property": "magnetic ground state among collinear orders", "method": {"name": "r²SCAN+rVV10", "program": "dft", "known_error": "On compounds whose moments are Gd's in our tests, it told rightly whether a magnet has a net moment or is an antiferromagnet in 74 of 88, and gave a net moment to 14 of the 68 antiferromagnets. Its competing phases and elements may have used any of our builds. Put on one zero, their energies agreed within 0.13 meV per atom in nine of ten, but about one magnetic run in fifty ended in another state."}, "notes": ["The moments are spins alone, and a site's is that within a sphere whose radius is about 0.4 of its atom's shortest bond.", "The values with spin–orbit coupling rest on a further run, with no atom moved and the spins started along c. All the others leave it out.", "Without spin–orbit coupling, a narrow gap in r²SCAN+rVV10 of a compound of Sb, Te, Hg or Tl can be too wide as well as too narrow.", "With spin–orbit coupling a gap in r²SCAN+rVV10 is usually too narrow, so it needn't be nearer the real one than the gap without."], "caution": "Some of these results are doubtful; see the notes after them.", "structure": {"cell": {"a": 4.273, "b": 14.283, "c": 10.814}, "sites": [["Sr", "4c", 0, 0.2688, 0.25], ["Gd", "4a", 0, 0, 0], ["Cu", "4c", 0, 0.5259, 0.25], ["Te", "8f", 0, 0.3541, 0.5666], ["Se", "4c", 0, 0.93, 0.25]], "relaxed_in": "r²SCAN+rVV10", "starting_structure": "a calculated one from the Open Quantum Materials Database"}, "values": {"magnetic_order": "antiferromagnetic", "kind_of_order_is_decided_in_this_method": false, "net_moment_μB_per_formula_unit": 0.0, "site_moments_μB": {"Gd": [6.99, -6.99]}, "with_spin_orbit": {"sizes_of_spin_moments_μB": {"Gd": 6.97}}, "without_it_on_the_same_k_points": {"sizes_of_spin_moments_μB": {"Gd": 6.99}}, "list_of_orders": [{"order": "the ground state's order (spins opposed in none of the Gd–Gd pairs at 4.27 Å, all at 5.41 Å and none at 7.45 Å)", "energy_meV_per_magnetic_atom": -0.7}, {"order": "spins opposed in none of the Gd–Gd pairs at 4.27 Å, all at 5.41 Å and all at 7.45 Å", "energy_meV_per_magnetic_atom": -0.6}, {"order": "spins opposed in none of the Gd–Gd pairs at 4.27 Å, half at 5.41 Å and all at 7.45 Å", "energy_meV_per_magnetic_atom": -0.4}, {"order": "spins opposed in none of the Gd–Gd pairs at 4.27 Å, half at 5.41 Å and none at 7.45 Å", "energy_meV_per_magnetic_atom": -0.3}, {"order": "spins opposed in all of the Gd–Gd pairs at 4.27 Å, all at 5.41 Å and half at 7.45 Å", "energy_meV_per_magnetic_atom": -0.2}, {"order": "parallel spins", "energy_meV_per_magnetic_atom": 0}]}, "ground_state": {"method": "r²SCAN+rVV10", "program": "dft", "energy_above_hull_meV_per_atom": 6}, "notes_on_the_results": {"notes": ["By their coarse meshes of k-points, the list's energies can be several meV off.", "The lowest orders that were compared lie within 1 meV per magnetic atom of each other, so in this method the crystal would order only below about 10 K, if at all, unless other pairs of spins couple more strongly.", "The magnetic order is undecided, since the lowest states are too close to rank with confidence. One of them has a net moment of 7.0 μB per formula unit, and the values are for another. Spins are parallel out to 4.27 Å, and opposed in all of the Gd–Gd pairs at 5.41 Å and in all at 6.89 Å. The spins form alternating (001) layers, 5.4 Å apart.", "This is the lowest state found from nine collinear starts. The list's distances and energies, per Gd, are from rougher runs with fewer k-points, on the structure relaxed from parallel spins. With the full k-points, and relaxed only where that promised a gain, this state lies 0.7 meV per Gd below parallel spins. Relaxing this order promised next to no gain, so its structure is the one to which the parallel start relaxed. The gap depends on the order: in r²SCAN+rVV10 and on the same k-points, another state, with a net moment of 7.0 μB per formula unit, has a gap that is 0.18 eV narrower. In the rougher runs, an opposed order at −0.2 meV per Gd has a gap in r²SCAN+rVV10 that is 0.28 eV wider than parallel spins'. The list leaves out further states, from −0.2 up."]}}